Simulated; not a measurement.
{"formula": "Ca2Sn", "space_group": "Pnma", "property": "phonon spectrum", "method": {"name": "harmonic phonons by finite displacements in r²SCAN", "program": "The DFT code for the forces and phonopy 4.13 for the interpolation, with our own scripts for the force constants and sums", "known_error": "In our tests of r²SCAN on insulators without moments, the highest optical frequency at Γ, without any longitudinal shift, was typically 1.3% from the measured one (91 crystals) and the entropy at 298 K 1.2% (62), with nine in ten within about 6 and 4%, but one soft polar mode was 30% too low."}, "notes": ["The force constants are from frozen waves at 8 distinct wavevectors, on a superlattice that is at least 10 Å across.", "The LO–TO splitting is from Born charges and ε∞ found by perturbation theory with r²SCAN.", "The sums over the modes are given whether or not the crystal survives to each temperature, and leave out anharmonicity and thermal expansion.", "An instability between the calculated wavevectors could be missed, as could a weak one to a uniform strain.", "The Debye temperature is that of a Debye spectrum with the same mean frequency, and can lie far from the usual one, which rests on the sound waves.", "The dispersion's lines are in the reciprocal axes of the conventional cell, and run from Γ up to the wave that doubles the primitive cell. A point with * is interpolated, which is least sure for the lowest branches, and can make a real mode imaginary. At ζ = 0 the longitudinal modes have their shift for that direction.", "Wavevectors q are in the reciprocal axes of the conventional cell.", "The values leave out spin–orbit coupling."], "caution": "The crystal's structure or ground state is in some doubt; see the notes after the results.", "structure": {"cell": {"a": 7.926, "b": 5.067, "c": 9.532}, "sites": [["Ca", "4c", 0.0216, 0.25, 0.1839], ["Ca", "4c", 0.1574, 0.25, 0.5715], ["Sn", "4c", 0.2508, 0.25, 0.8921]], "relaxed_in": "r²SCAN", "starting_structure": "a calculated one from the Materials Project"}, "values": {"has_imaginary_modes": false, "highest_frequency_cm-1": 220, "optical_frequencies_at_gamma_cm-1": [59, 67, 70, 80, 85, 86, 87, 92, 106, 111, 113, 121, 123, 123, 126, 128, 128, 128, 130, 137, 149, 156, 158, 178, 186, 189, 191, 193, 193, 194, 197, 207, 215], "frequencies_at_zone_boundary_cm-1": {"q = (1/2, 0, 0)": [38, 38, 54, 54, 56, 56, 74, 74, 75, 75, 105, 105, 114, 114, 117, 117, 123, 123, 128, 128, 137, 137, 156, 156, 159, 159, 181, 181, 189, 189, 195, 195, 199, 199, 212, 212], "q = (0, 0, 1/2)": [39, 39, 39, 39, 73, 73, 84, 84, 86, 86, 95, 95, 113, 113, 120, 120, 121, 121, 127, 127, 133, 133, 153, 153, 165, 165, 169, 169, 186, 186, 200, 200, 202, 202, 210, 210], "q = (1/2, 0, 1/2)": [41, 41, 65, 65, 67, 67, 67, 67, 91, 91, 91, 91, 108, 108, 119, 119, 126, 126, 127, 127, 133, 133, 150, 150, 163, 163, 173, 173, 190, 190, 198, 198, 204, 204, 207, 207], "q = (1/2, 1/2, 0)": [42, 42, 42, 42, 79, 79, 79, 79, 105, 105, 105, 105, 109, 109, 109, 109, 122, 122, 122, 122, 133, 133, 133, 133, 159, 159, 159, 159, 194, 194, 194, 194, 213, 213, 213, 213], "q = (1/2, 1/2, 1/2)": [49, 49, 49, 49, 75, 75, 75, 75, 100, 100, 100, 100, 113, 113, 113, 113, 120, 120, 120, 120, 133, 133, 133, 133, 161, 161, 161, 161, 193, 193, 193, 193, 214, 214, 214, 214], "q = (0, 1/2, 1/2)": [64, 64, 71, 71, 78, 78, 78, 78, 91, 91, 98, 98, 103, 103, 110, 110, 119, 119, 126, 126, 136, 136, 137, 137, 157, 157, 165, 165, 190, 190, 194, 194, 201, 201, 220, 220], "q = (0, 1/2, 0)": [67, 67, 70, 70, 75, 75, 77, 77, 87, 87, 100, 100, 110, 110, 112, 112, 115, 115, 119, 119, 138, 138, 140, 140, 156, 156, 165, 165, 194, 194, 198, 198, 202, 202, 208, 208]}, "dispersion_cm-1": {"(ζ, 0, 0)": {"ζ = 0": [0, 0, 0, 59, 67, 69, 80, 85, 86, 92, 92, 106, 111, 113, 121, 123, 126, 128, 128, 128, 130, 137, 149, 151, 156, 164, 178, 186, 189, 191, 193, 193, 194, 197, 207, 215], "ζ = 1/4*": [24, 30, 30, 60, 60, 65, 74, 78, 83, 84, 99, 108, 109, 114, 120, 121, 122, 127, 128, 128, 134, 139, 152, 154, 156, 163, 176, 188, 189, 189, 192, 195, 197, 202, 205, 215], "ζ = 1/2": [38, 38, 54, 54, 56, 56, 74, 74, 75, 75, 105, 105, 114, 114, 117, 117, 123, 123, 128, 128, 137, 137, 156, 156, 159, 159, 181, 181, 189, 189, 195, 195, 199, 199, 212, 212]}, "(0, ζ, 0)": {"ζ = 0": [0, 0, 0, 59, 67, 69, 80, 85, 86, 87, 92, 106, 111, 113, 121, 123, 123, 126, 128, 128, 130, 137, 149, 156, 158, 160, 178, 186, 191, 193, 193, 194, 197, 197, 207, 215], "ζ = 1/4*": [42, 45, 60, 64, 70, 79, 79, 84, 85, 92, 95, 97, 105, 108, 109, 120, 122, 123, 126, 128, 135, 137, 142, 147, 159, 164, 168, 169, 195, 195, 198, 198, 199, 205, 206, 208], "ζ = 1/2": [67, 67, 70, 70, 75, 75, 77, 77, 87, 87, 100, 100, 110, 110, 112, 112, 115, 115, 119, 119, 138, 138, 140, 140, 156, 156, 165, 165, 194, 194, 198, 198, 202, 202, 208, 208]}, "(0, 0, ζ)": {"ζ = 0": [0, 0, 0, 59, 68, 69, 80, 85, 86, 87, 92, 106, 111, 113, 123, 123, 125, 126, 128, 128, 128, 130, 149, 156, 158, 161, 178, 186, 189, 191, 193, 193, 194, 206, 207, 215], "ζ = 1/4*": [20, 21, 37, 53, 60, 78, 82, 85, 87, 89, 91, 103, 106, 115, 121, 122, 124, 124, 125, 129, 130, 132, 149, 158, 158, 161, 174, 181, 186, 187, 196, 197, 200, 205, 206, 214], "ζ = 1/2": [39, 39, 39, 39, 73, 73, 84, 84, 86, 86, 95, 95, 113, 113, 120, 120, 121, 121, 127, 127, 133, 133, 153, 153, 165, 165, 169, 169, 186, 186, 200, 200, 202, 202, 210, 210]}}, "density_of_states": {"bin_width_cm-1": 20, "percent_of_modes": [0, 2, 6, 11, 10, 16, 17, 7, 8, 11, 11]}, "mean_frequency_cm-1": 129, "mean_frequency_by_element_cm-1": {"Ca": 147, "Sn": 93}, "debye_temperature_of_the_mean_frequency_K": 247, "widest_gap_cm-1": 0, "zero_point_energy_meV_per_atom": 24.0, "vibrational_free_energy_meV_per_atom": {"50 K": 23, "100 K": 18, "200 K": -7, "298 K": -42, "600 K": -196, "1000 K": -459}, "vibrational_entropy_J_per_K_mol_atoms": {"50 K": 5.4, "100 K": 15.5, "200 K": 30.1, "298 K": 39.6, "600 K": 56.7, "1000 K": 69.3}, "isochoric_heat_capacity_J_per_K_mol_atoms": {"50 K": 10.1, "100 K": 18.6, "200 K": 23.0, "298 K": 24.0, "600 K": 24.7, "1000 K": 24.9}, "isochoric_specific_heat_at_298_K_J_per_g_K": 0.363, "mean_on_site_force_constant_N_per_m": {"Ca": 56, "Sn": 72}, "rms_displacement_along_one_axis_at_298_K_Å": {"Ca": 0.126, "Sn": 0.114}, "rms_displacement_along_one_axis_at_0_K_Å": {"Ca": 0.058, "Sn": 0.043}, "rms_displacement_by_axis_at_298_K_Å": {"Ca": {"a": 0.134, "b": 0.125, "c": 0.119}, "Sn": {"a": 0.128, "b": 0.106, "c": 0.107}}}, "ground_state": {"method": "r²SCAN", "program": "dft", "energy_above_hull_meV_per_atom": 0, "magnetic_order": "none"}, "notes_on_the_results": {"notes": ["The optical frequencies at Γ are without the shift of the longitudinal modes, which takes none above the highest.", "The zone's boundary is listed only where a wave doubles the cell. The softest mode there has 67% of its kinetic energy on Sn and 33% on Ca.", "The spectrum has no gap wider than 6 cm⁻¹.", "The remaining notes are on the crystal's structure and ground state.", "In r²SCAN, a gap as narrow as this crystal's is often half the real one, or less."]}, "run_times": {"this_property": ["r²SCAN single point (12 atoms, 192 k-points): 31 s on 4 vCPUs (AMD EPYC).", "r²SCAN single point, 50 runs: from 28 s (12 atoms, 192 k-points) to 96 s (24 atoms, 96 k-points) on 16 vCPUs (AMD EPYC), summing to 53 min.", "r²SCAN DFPT permittivity and Born charges with their ground state (12 atoms, 108 k-points, further k-points of its own for the field's response): 75 s on 16 vCPUs (AMD EPYC).", "phonopy, phonon spectrum and thermal properties from given force constants (12 atoms): 3 s on 4 vCPUs (Intel Xeon).", "phonopy, phonon density of states from given force constants (12 atoms): 2 s on 4 vCPUs (AMD EPYC).", "phonopy, phonon dispersion from given force constants (12 atoms): 2 s on 4 vCPUs (AMD EPYC).", "Together these used 14 vCPU-hours."]}}